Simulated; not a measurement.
{"formula": "V7Al45", "space_group": "C2/m", "property": "surface energy and work function", "of": {"face": "(0 0 1)", "terminations": ["Al, with VAl6 at 1.20 Å beneath it as cut", "2 Al, with 3 Al at 0.16 Å beneath it as cut"]}, "method": {"name": "r²SCAN on a slab", "program": "dft", "known_error": "In our r²SCAN tests, work functions were 0.2 eV too low on average and up to 0.7 (37 faces of 16 crystals), and five elements' mean surface energies within 21% of measurement; compounds' are untested."}, "notes": ["The surface stress is rough: in our test on one face of a metal, it went from 0.8 to 1.9 N/m with the mesh and the thickness.", "The cut parts a slightly buckled plane of atoms, and a face that ends in the whole plane can have very different values.", "The cut breaks 43.5 Al–Al (2.67 to 2.95 Å) and 6.4 V–Al (2.51 to 2.84 Å) bonds per nm², for the two new faces together.", "The slab's two sides differ, so its energy and stress are their means, and any pair of numbers is in the order of the terminations.", "The slab is bare and stoichiometric. A learned potential (PET-OMat) chose its cut and starting positions, from which r²SCAN relaxed it, with its middle held. A reconstruction may have been missed, and no other thickness was tried."], "caution": "Some of these results are doubtful; see the notes after them.", "values": {"mean_surface_energy_J_per_m2": 1.46, "work_function_eV": [4.45, 4.25], "mean_tensile_surface_stress_averaged_over_directions_N_per_m": 1.5, "outer_atoms_move_out_from_slab_middle_A": [{"Al": -0.15}, {"Al": -0.09}]}, "structure": {"cell": {"a": 20.714, "b": 7.551, "c": 11.014, "beta": 107.03}, "sites": [["V", "2a", 0, 0, 0], ["V", "4i", 0.2511, 0, 0.2402], ["V", "8j", 0.0856, 0.3307, 0.4185], ["Al", "2d", 0, 0.5, 0.5], ["Al", "4i", 0.0823, 0, 0.4417], ["Al", "4i", 0.0894, 0, 0.8474], ["Al", "4i", 0.1288, 0, 0.1135], ["Al", "4i", 0.2246, 0, 0.9934], ["Al", "4i", 0.2926, 0, 0.5099], ["Al", "4i", 0.375, 0, 0.3628], ["Al", "4i", 0.385, 0, 0.7731], ["Al", "4i", 0.4787, 0, 0.2434], ["Al", "8j", 0.0361, 0.1864, 0.2054], ["Al", "8j", 0.0452, 0.1944, 0.6229], ["Al", "8j", 0.0686, 0.3162, 0.9896], ["Al", "8j", 0.1645, 0.3064, 0.8548], ["Al", "8j", 0.1801, 0.1853, 0.3507], ["Al", "8j", 0.1899, 0.1867, 0.6195], ["Al", "8j", 0.2056, 0.3135, 0.1321]], "relaxed_in": "r²SCAN", "starting_structure": "a calculated one from the Materials Project", "slab": {"atoms": 52, "thickness_A": 10.5, "surface_cell": {"a": 7.55, "b": 11.02, "gamma": 70.0}}}, "ground_state": {"method": "r²SCAN", "program": "dft", "energy_above_hull_meV_per_atom": 17, "magnetic_order": "none"}, "notes_on_the_results": {"notes": ["Relaxing forms new Al–Al bonds of 2.82 Å in place of severed ones.", "It moves Al atoms by up to 1.5 Å, so the values are of a face that has rearranged, and may no longer end as it was cut.", "Another cut of this face gives 1.47 J/m², as the mean of its two sides.", "Another cut of this face gives 1.52 J/m²."]}, "run_times": {"this_property": ["The learned potential PET-OMat, first guess at the structure, which DFT may not use (52 atoms): 11 s on 4 vCPUs (AMD EPYC).", "The learned potential PET-OMat, screening and relaxations of candidate slabs, 4 runs: from 94 s (at most 112 atoms, 1 face) to 6.2 min (at most 112 atoms, 8 faces) on 16 vCPUs (AMD EPYC), summing to 15 min.", "r²SCAN relaxation in a fixed cell, 8 runs (cell with vacuum): from 4.0 min (52 atoms, 25 k-points, 6 steps) to 16 min (104 atoms, 20 k-points, 5 steps) on 16 vCPUs, summing to 82 min.", "r²SCAN single point, 12 runs: from 64 s (52 atoms, 64 k-points, cell with vacuum) to 14 min (104 atoms, 140 k-points) on 16 vCPUs, summing to 52 min.", "Together these used 40 vCPU-hours.", "These runs were for 8 cuts of its faces together."]}}